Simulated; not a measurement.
{"formula": "Na2WF7", "space_group": "C2/c", "property": "magnetic ground state among collinear orders", "method": {"name": "r²SCAN+U (U = 3 eV on W)", "program": "dft", "known_error": "On oxides and halides with a U in our tests, it told rightly whether a magnet has a net moment or is an antiferromagnet in 158 of 184, missed measured ordered moments by 0.3 μB on average, and gave an order to 10 of 11 that really have none. Its competing phases and elements may have used any of our builds. Put on one zero, their energies agreed within 0.13 meV per atom in nine of ten, but about one magnetic run in fifty ended in another state."}, "notes": ["The moments are spins alone, and a site's is that within a sphere whose radius is about 0.4 of its atom's shortest bond. That holds only a third to three quarters of a 4d or 5d ion's spin.", "The values with spin–orbit coupling rest on a further run, with no atom moved and the spins started along c. All the others leave it out.", "The gap in r²SCAN+U may be too narrow, but a U on Mo or W can also open a gap in a crystal that is really a metal.", "The magnetic orders were compared without spin–orbit coupling, which is strong on W, and can change which is lowest.", "A U can give moments to a compound with one d electron that really has none, as it does the metal SrVO₃, and VO₂, whose ions really pair."], "caution": "Some of these results are doubtful; see the notes after them.", "values": {"magnetic_order": "antiferromagnetic", "kind_of_order_is_decided_in_this_method": false, "net_moment_μB_per_formula_unit": 0.0, "site_moments_μB": {"W": [0.47, -0.47]}, "with_spin_orbit": {"sizes_of_spin_moments_μB": {"W": 0.46}}, "without_it_on_the_same_k_points": {"sizes_of_spin_moments_μB": {"W": 0.47}}, "list_of_orders": [{"order": "the ground state's order (spins opposed in all of the W–W pairs at 4.56 Å and all at 5.20 Å)", "energy_meV_per_magnetic_atom": -0.1}, {"order": "spins opposed in all of the W–W pairs at 4.56 Å and half at 5.20 Å", "energy_meV_per_magnetic_atom": -0.1}, {"order": "spins opposed in all of the W–W pairs at 4.56 Å and none at 5.20 Å", "energy_meV_per_magnetic_atom": -0.1}, {"order": "spins opposed in half of the W–W pairs at 4.56 Å and none at 5.20 Å", "energy_meV_per_magnetic_atom": -0.1}, {"order": "parallel spins", "energy_meV_per_magnetic_atom": 0}]}, "structure": {"cell": {"a": 12.35, "b": 6.201, "c": 8.547, "beta": 126.81}, "sites": [["Na", "8f", 0.1891, 0.0871, 0.2891], ["W", "4e", 0, 0.629, 0.25], ["F", "4e", 0, 0.9482, 0.25], ["F", "8f", 0.0857, 0.3249, 0.0252], ["F", "8f", 0.1228, 0.3798, 0.3804], ["F", "8f", 0.1634, 0.2963, 0.7768]], "relaxed_in": "r²SCAN+U (U = 3 eV on W)", "starting_structure": "a calculated one from the Alexandria database"}, "ground_state": {"method": "r²SCAN+U", "program": "dft", "energy_above_hull_meV_per_atom": 27}, "notes_on_the_results": {"notes": ["By their coarse meshes of k-points, the list's energies can be several meV off.", "The lowest orders that were compared lie within 1 meV per magnetic atom of each other, so in this method the crystal would order only below about 10 K, if at all, unless other pairs of spins couple more strongly.", "The magnetic order is undecided, since the lowest states are too close to rank with confidence. One of them has a net moment of 1.0 μB per formula unit, and the values are for another. Spins are opposed in all of the W–W pairs at 4.56 Å and in all at 5.20 Å. The spins form alternating (001) layers, 3.4 Å apart.", "This is the lowest state found from 11 collinear starts. The list's distances and energies, per W, are from rougher runs with fewer k-points, on the structure relaxed from parallel spins. With the full k-points, and relaxed only where that promised a gain, this state lies 0.1 meV per W below parallel spins. Relaxing this order promised next to no gain, so its structure is the one to which the parallel start relaxed. The gap depends on the order: in r²SCAN+U and on the same k-points, another state, with a net moment of 1.0 μB per formula unit, has a gap that is 0.18 eV narrower. The list leaves out further states, from −0.1 up.", "The electrons with a U may settle in several states, and this is the lowest that a search found in this cell. A run that starts from free atoms' orbitals, with high parallel spins, ends instead in another insulating state. That lies 4 meV per atom above the lowest state that a search of the orbitals finds, with both on a starting guess that a learned potential had relaxed and DFT hadn't."]}}